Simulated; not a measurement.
{"formula": "LiTl2GaF6", "space_group": "Fm-3m", "property": "band gap", "method": {"name": "HSE06, without phonons or spin–orbit coupling, but for the values that name the coupling", "program": "dft", "known_error": "In our tests on ten halides of Tl or Pb, HSE06 without spin–orbit coupling missed the measured gap by 0.3 eV on average, either way."}, "notes": ["The change that spin–orbit coupling makes to the gap is from HSE06 made self-consistent with it.", "In our tests on five halides of Tl or Pb, HSE06's gap with the coupling was 0.4 to 1.0 eV narrower than the measured one."], "caution": "The crystal's structure or ground state is in some doubt; see the notes after the results.", "values": {"band_gap_eV": 5.36, "gap_type": "direct", "valence_top_at": "X", "conduction_bottom_at": "X", "least_direct_gap_eV": 5.36, "band_gap_with_spin_orbit_eV": 5.16, "least_direct_gap_with_spin_orbit_eV": 5.16}, "structure": {"cell": {"a": 8.207}, "sites": [["Li", "4a", 0, 0, 0], ["Tl", "8c", 0.25, 0.25, 0.25], ["Ga", "4b", 0.5, 0.5, 0.5], ["F", "24e", 0.2665, 0, 0]], "relaxed_in": "r²SCAN", "starting_structure": "a calculated one from the Materials Project"}, "ground_state": {"method": "r²SCAN", "program": "dft", "energy_above_hull_meV_per_atom": 10, "band_gap_eV": 4.73, "band_gap_with_spin_orbit_eV": 4.51, "magnetic_order": "none"}, "notes_on_the_results": {"notes": ["The remaining notes are on the crystal's structure and ground state.", "The crystal lies 10 meV per atom above another structure of this formula, one from our own calculations in space group R-3m."]}, "run_times": {"this_property": ["HSE06 single point (10 atoms, 4×4×4 k-mesh): 8 s on 16 vCPUs (AMD EPYC).", "HSE06 single point with band energies (10 atoms, 3×3×3 k-mesh, bands at 1 k-point): 5 s on 16 vCPUs (AMD EPYC).", "HSE06+SOC single point with band energies (10 atoms, 3×3×3 k-mesh, bands at 1 k-point): 40 s on 16 vCPUs (AMD EPYC).", "Together these used 14 vCPU-minutes."]}}